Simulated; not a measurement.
{"formula": "Ba2SrSi6", "space_group": "P6/mmm", "property": "Bader charges", "method": {"name": "r²SCAN, with Bader's analysis of the density", "program": "our DFT code", "known_error": "In our tests on over 100 crystals, our DFT code's and VASP's mean charges of an element differed by 0.01 e in the median, and by about 0.3 e at most, in perchlorates, where our DFT code's match a calculation with all the electrons."}, "notes": ["A Bader charge is not an oxidation state: in a salt it's usually smaller, and in an alloy it also counts how the atoms share the space.", "Our own script averages the atoms' charges, and gives any maximum of the density on a bond between two like atoms of a non-metal or metalloid to those atoms.", "Electrons between the atoms, as in an electride, count as an atom's unless the density has a maximum there."], "values": {"mean_charges_e": {"Ba": 1.11, "Sr": 1.34, "Si": -0.59}, "mean_basin_volumes_Å3": {"Ba": 27.0, "Sr": 20.7, "Si": 24.1}}, "structure": {"cell": {"a": 7.119, "c": 5.002}, "sites": [["Ba", "2c", "1/3", "2/3", 0], ["Sr", "1a", 0, 0, 0], ["Si", "6k", 0.3324, 0, 0.5]], "relaxed_in": "r²SCAN", "starting_structure": "a calculated one from the Alexandria database"}, "ground_state": {"method": "r²SCAN", "program": "our DFT code", "energy_above_hull_meV_per_atom": 76, "magnetic_order": "none"}, "run_times": {"this_property": ["Our DFT code, r²SCAN single point with Bader charges (9 atoms, 490 k-points): 28 s on 4 vCPUs (Intel Xeon)."]}}